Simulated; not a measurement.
{"formula": "CoPd12Cu3", "space_group": "P4/mmm", "property": "magnetic ground state among collinear orders", "method": {"name": "r²SCAN", "program": "dft", "known_error": "On metals of V to Ni other than oxides and halides in our tests, it told rightly whether a magnet has a net moment or is an antiferromagnet in 82 of 96, made strong magnets' net moments 14% too large on average, and gave moments to 13 of 22 that have no magnetic order. Its competing phases and elements may have used any of our builds. Put on one zero, their energies agreed within 0.13 meV per atom in nine of ten, but about one magnetic run in fifty ended in another state."}, "notes": ["The moments are spins alone, and a site's is that within a sphere whose radius is about 0.4 of its atom's shortest bond.", "A label such as Pd1 counts that element's sites, in the structure's order.", "Moments that are too large can reverse the polarisation's sign, as they do in iron.", "r²SCAN puts the magnetic metals Cr, Fe and Co too low in energy beside many of their compounds, so one that has been made can seem unstable, most of all where that element is among its competing phases.", "In our tests r²SCAN made most magnetic metals' net moments too large, a few by over half. A weak moment can be several times too large, and even a large one may not be real."], "caution": "Some of these results are doubtful; see the notes after them.", "values": {"magnetic_order": "ferromagnetic", "kind_of_order_is_decided_in_this_method": false, "net_moment_μB_per_formula_unit": 4.25, "magnetisation_T": 0.22, "site_moments_μB": {"Co": 2.35, "Pd1": 0.28, "Pd2": 0.07, "Pd3": 0.17, "Pd4": 0.24, "Pd5": 0.11}, "spin_polarisation_at_fermi_level_percent": -25, "list_of_orders": [{"order": "spins opposed in none of the Co–Co pairs at 3.84 Å and all at 15.35 Å", "energy_meV_per_magnetic_atom": -13.3}, {"order": "parallel spins", "energy_meV_per_magnetic_atom": 0}, {"order": "spins opposed in half of the Co–Co pairs at 3.84 Å and none at 15.35 Å", "energy_meV_per_magnetic_atom": 59}, {"order": "spins opposed in half of the Co–Co pairs at 3.84 Å and all at 15.35 Å", "energy_meV_per_magnetic_atom": 59}, {"order": "spins opposed in all of the Co–Co pairs at 3.84 Å and none at 15.35 Å", "energy_meV_per_magnetic_atom": 65}]}, "structure": {"cell": {"a": 3.838, "c": 15.389}, "sites": [["Co", "1a", 0, 0, 0], ["Pd", "1c", 0.5, 0.5, 0], ["Pd", "1d", 0.5, 0.5, 0.5], ["Pd", "2h", 0.5, 0.5, 0.2504], ["Pd", "4i", 0, 0.5, 0.1249], ["Pd", "4i", 0, 0.5, 0.3754], ["Cu", "1b", 0, 0, 0.5], ["Cu", "2g", 0, 0, 0.2509]], "relaxed_in": "r²SCAN", "starting_structure": "a calculated one from the Alexandria database"}, "ground_state": {"method": "r²SCAN", "program": "dft", "energy_above_hull_meV_per_atom": 14}, "notes_on_the_results": {"notes": ["By their coarse meshes of k-points, the list's energies can be several meV off.", "The polarisation is averaged over about 0.1 eV, and is negative since it favours the minority spin.", "The magnetic order is undecided, since the lowest states are too close to rank with confidence. One of them has opposed spins and no net moment, and the values are for another.", "This is the lowest state found from seven collinear starts. The list's distances and energies, per Co, are from rougher runs with fewer k-points, on the structure relaxed from parallel spins. With the full k-points, and relaxed only where that promised a gain, the best other state lies 2.4 meV per Co higher. The list leaves out further states, from +67 up."]}}